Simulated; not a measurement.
{"formula": "SrPd4Zn8", "space_group": "I4/mmm", "property": "plasma frequency and Fermi velocity", "method": {"name": "r²SCAN", "program": "The DFT code and BoltzTraP2 26.3.1", "known_error": "In our tests on 28 metals, its plasma frequencies missed the measured ones by 13% in the median and were mostly too high, most of all in the magnets Fe and FeSn, at 1.7 and 2.6 times the measured."}, "notes": ["BoltzTraP2 interpolated the bands from 1765 irreducible k-points. The sums over the Fermi surface are at 300 K, without spin–orbit coupling. The plasma frequency is Drude's, unscreened. All electrons are taken to have one mean free path λ, which isn't calculated. Correlations that make electrons heavier are left out."], "structure": {"cell": {"a": 8.784, "c": 5.458}, "sites": [["Sr", "2a", 0, 0, 0], ["Pd", "8f", 0.25, 0.25, 0.25], ["Zn", "8i", 0.3501, 0, 0], ["Zn", "8j", 0.2718, 0.5, 0]], "relaxed_in": "r²SCAN", "starting_structure": "a calculated one from the Alexandria database"}, "values": {"plasma_frequency_eV": 5.93, "rms_fermi_velocity_1e5_m_per_s": 7.65, "resistivity_times_mean_free_path_1e-16_ohm_m2": 11.4, "lowest_plasma_frequency_eV": 4.09, "highest_plasma_frequency_eV": 6.67, "resistivity_times_mean_free_path_along_best_axis_1e-16_ohm_m2": 9.2, "resistivity_times_mean_free_path_along_worst_axis_1e-16_ohm_m2": 21.8}, "ground_state": {"method": "r²SCAN", "program": "dft", "energy_above_hull_meV_per_atom": 52, "magnetic_order": "none"}, "notes_on_the_results": {"notes": ["The plasma frequency is 6.67 eV in the ab plane and 4.09 along c, with a root mean square of 5.93. On their own k-mesh, these sums have 0.37 states per eV and atom at the Fermi level.", "The resistivity times λ is 9.20 × 10⁻¹⁶ Ω m² in the ab plane and 21.8 along c, with a harmonic mean of 11.4."]}, "run_times": {"this_property": ["r²SCAN single point with band energies (13 atoms, 256 k-points, bands at 46 k-points): 16 s on 4 vCPUs (AMD EPYC).", "r²SCAN single point with band energies, 9 runs (13 atoms, 256 k-points): from 13 s (bands at 120 k-points) to 33 s (bands at 882 k-points) on 16 vCPUs (AMD EPYC), summing to 3.7 min.", "BoltzTraP2, band interpolation and Boltzmann transport, 5 runs (13 atoms, 7 bands): from 9 s (46 irreducible k-points) to 32 s (1,765 irreducible k-points) on 4 vCPUs (AMD EPYC), summing to 77 s.", "Together these used 65 vCPU-minutes."]}}